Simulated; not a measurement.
{"formula": "Rb2PbBr4", "space_group": "Pbam", "property": "electric field gradients and quadrupole couplings", "method": {"name": "r²SCAN+rVV10", "program": "dft", "known_error": "In our tests on 74 crystals, 83 quadrupole couplings of various elements lay typically 10% from the measured ones, and within 25% four times in five, though small ones can be far off."}, "notes": ["The gradients are for atoms at rest. Vzz is the tensor's principal value of largest size. A coupling is the size of eQVzz/h, for the isotope's tabulated quadrupole moment Q (Stone, IAEA, INDC(NDS)-0833, 2021). A site's number counts its element's sites in the structure's order.", "Spin–orbit coupling is left out, which can move the gradients at and beside Pb. In our tests it moved some heavy elements' by next to nothing, and Bi's in Bi₂Se₃ by over half.", "We haven't compared a gradient at Pb with measurement, so the known error doesn't cover it.", "The remaining notes are on the crystal's structure and ground state.", "Without spin–orbit coupling, the gap in r²SCAN+rVV10 of a halide of Tl or Pb is typically about 10% too narrow.", "With spin–orbit coupling a gap in r²SCAN+rVV10 is usually too narrow, so it needn't be nearer the real one than the gap without."], "caution": "Some of these results are doubtful; see the notes after them.", "values": {"sites": {"Rb": {"Vzz_1e21_V_per_m2": -2.48, "asymmetry": 0.88, "isotope": "87Rb", "quadrupole_coupling_size_MHz": 8.02, "highest_NQR_line_MHz": 4.5}, "Pb": {"Vzz_1e21_V_per_m2": -14.5, "asymmetry": 0.65}, "Br1": {"Vzz_1e21_V_per_m2": -9.91, "asymmetry": 0.51, "Vzz_axis": "at 86° to its shortest bond (to Pb)", "isotope": "79Br", "quadrupole_coupling_size_MHz": 74.0, "highest_NQR_line_MHz": 38.6}, "Br2": {"Vzz_1e21_V_per_m2": 9.09, "asymmetry": 0.2, "Vzz_axis": "towards a neighbouring Pb", "isotope": "79Br", "quadrupole_coupling_size_MHz": 67.9, "highest_NQR_line_MHz": 34.2}}}, "structure": {"cell": {"a": 8.509, "b": 13.34, "c": 4.679}, "sites": [["Rb", "4g", 0.0846, 0.3201, 0], ["Pb", "2b", 0, 0, 0.5], ["Br", "4g", 0.2224, 0.0537, 0], ["Br", "4h", 0.1355, 0.7939, 0.5]], "relaxed_in": "r²SCAN+rVV10", "starting_structure": "a calculated one from the Alexandria database"}, "ground_state": {"method": "r²SCAN+rVV10", "program": "dft", "energy_above_hull_meV_per_atom": 11, "magnetic_order": "none"}, "notes_on_the_results": {"notes": ["By Löwdin's projections, Br1's p orbital along the axis of Vzz holds 1.93 electrons, and the two across it 1.81 each on average; Br2's p orbital along the axis of Vzz holds 1.79 electrons, and the two across it 1.93 each on average. These counts move charge from anions to cations, so they compare only between sites with like neighbours, and to about 0.03 electron. In our tests an imbalance of under 0.2 electron followed the gradient poorly.", "Where the asymmetry is near 1, Vzz's sign and axis say little."]}, "run_times": {"this_property": ["r²SCAN+rVV10 single point with electric field gradients (14 atoms, 72 k-points): 50 s on 4 vCPUs (Intel Xeon).", "r²SCAN+rVV10 single point (14 atoms, 72 k-points): 52 s on 4 vCPUs (Intel Xeon).", "Together these used 6.8 vCPU-minutes."]}}